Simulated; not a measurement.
{"material": "amorphous Hf₀.₈Al₀.₂O₁.₃₈N₀.₃₅ on monolayer WSe₂", "family": "amorphous insulators on monolayer channels", "design": {"channel": "WSe2", "host": "Hf", "guest": "Al", "share": 0.2, "nitrogen": 0.2}, "what": "band alignment of amorphous Hf₀.₈Al₀.₂O₁.₃₈N₀.₃₅ and monolayer WSe₂, as the mean of 16 stacks", "method": "A stack is periodic, with one perfect trigonal prismatic sheet of 12 formula units between the two faces of a film of the insulator. The film was melted and quenched alone by the learned potential PET-MAD, with every mass set to 25 u, and four hydrogens on each face, which extra anions balance (two H₂O in an oxide). Restraints kept it within 21 Å, the anions apart, and each hydrogen on an anion near its face. That potential, with D3's dispersion, laid the sheet on the film and set the stack's height. Then r²SCAN+rVV10 relaxed its atoms for up to about eight steps at Γ, and r²SCAN at one other k-point lined up the sheet and the film's middle by the potentials at their atoms. The insulator's edges are medians over 6 cells of the glass alone, which PET-MAD quenched and r²SCAN relaxed. They are from PBE0 with 1/ε∞ of exact exchange, in one snapshot of PET-MAD's zero-point and 300 K vibrations. The sheet is cut from the 2H crystal, as r²SCAN+rVV10 relaxes that. Its edges are the free sheet's in HSE06, each moved as spin–orbit coupling moves r²SCAN's. The code is our DFT code, but for the crystal, the spin–orbit shifts and the glass's ε∞, which are VASP's. The optical permittivity is from r²SCAN in VASP.", "check_against_measurements": {"summary": "This method failed its check, against 20 barriers for holes by photoemission on MoS₂ and WS₂ of one or more layers. A change of insulator was 1.31 eV off (root mean square), where 0.5 was allowed and predicting no change gives 1.28. The values were 1.0 eV off, and the worst, one each of TiO₂ and ZnO, 2.5 eV. Three changes of channel on silica were 0.95 eV off, against 0.57. Six conduction edges by internal photoemission were from 0.4 eV too low to 1.4 eV too high. These figures are from before hydrogen was tethered to the anions in the melt. The channel's gap, which the barrier for electrons subtracts, is unchecked, as are the density, the permittivity and the bonds.", "properties": {}}, "caveats": ["The barriers rest on the dipoles of the film's faces, which the potential and the assumed amount of hydrogen set, and the standard errors leave that out. The potential feels no long-range field, and nothing keeps a film unpolarised. So a stack's barriers are for the film's middle, between faces whose own can differ by 2 eV. An insulator that is grown on a sheet may meet it quite differently, and its screening of the sheet's gap isn't included.", "A stack has a gap if r²SCAN gives it over 0.3 eV at its one k-point. The others are averaged in, and the mean is unsound if they are the majority.", "By our own rule, a cell is partly crystallised if its cations' strongest Bragg peak is over half a perfect crystal's. Glassy ones have 0.15 to 0.4 of it, and some lie between.", "The hybrid's gaps of these glasses can miss those of real films by about 2 eV either way. Silica's is 9.9 eV against a measured 8.9 (Afanas'ev and Stesmans, 2000).", "The quick quench leaves defects in some films, such as molecules of water, or silicon with under four anions."], "percent_of_stacks_with_a_gap": 100.0, "channel_gap_ev": 1.763, "values": {"electron_barrier_ev": 1.366, "hole_barrier_ev": 1.744, "insulator_gap_ev": 4.872, "density_g_cm3": 8.332, "optical_permittivity": 4.436}, "standard_errors_of_sampling": {"electron_barrier_ev": 0.128, "hole_barrier_ev": 0.086, "insulator_gap_ev": 0.124, "density_g_cm3": 0.071, "optical_permittivity": 0.04}, "standard_deviation_between_stacks_ev": 0.257, "with_the_glass_edges_from": {"r2scan": {"electron_barrier_ev": 0.871, "hole_barrier_ev": 1.04}, "hse06": {"electron_barrier_ev": 1.198, "hole_barrier_ev": 1.583}, "dielectric_dependent_pbe0_at_rest": {"electron_barrier_ev": 1.486, "hole_barrier_ev": 1.857}}, "partly_crystallised_but_counted_with_the_rest": {"stacks": "0 of 16", "cells_of_the_glass": "0 of 6"}, "estimate_for_four_sheets": {"how": "No such stack was calculated. Four free sheets' edges are placed by the potentials at their outermost sheet's atoms, in the monolayer's line-up. They are from a 6×6 k-mesh, which can widen the gap by about 0.1 eV.", "electron_barrier_ev": 1.482, "hole_barrier_ev": 1.801, "channel_gap_ev": 1.59}, "definitions": "The barrier for holes is the channel's valence edge less the insulator's, and that for electrons is the insulator's conduction edge less the channel's. By our own rule, the glass's valence edge passes over one filled level for every 20 anions, which in oxides usually puts it 0.2 to 0.7 eV under the highest, and with nitrogen can put it further. Its conduction edge passes over up to as many empty levels that are spread over fewer than ten atoms.", "run_times": ["r²SCAN and HSE06 on the channel in our DFT code, 2 runs (3 to 12 atoms): 24 to 45 s each on 16 vCPUs (AMD EPYC, Intel Xeon).", "melt, quench and vibrations of the glass with PET-MAD, 6 runs (109 atoms): 2,021 to 3,197 s each on 4 vCPUs (AMD EPYC).", "r²SCAN relaxation of the glass in our DFT code, 6 runs (109 atoms): 165 to 440 s each on 16 vCPUs (AMD EPYC).", "levels of the glass in our DFT code, once with HSE06 and twice with dielectric-dependent PBE0, 6 runs (109 atoms): 573 to 859 s each on 16 vCPUs (AMD EPYC, Intel Xeon).", "melt and quench of the film with PET-MAD, 16 runs (137 atoms): 1,731 to 6,063 s each on 4 vCPUs (AMD EPYC).", "relaxation of the sheet on the film with PET-MAD and D3, 16 runs (173 atoms): 442 to 648 s each on 4 vCPUs (AMD EPYC).", "r²SCAN+rVV10 relaxation of the stack in our DFT code, 16 runs (173 atoms): 139 to 261 s each on 16 vCPUs (AMD EPYC, Intel Xeon)."]}